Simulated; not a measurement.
{"formula": "Ca3Ti2O7", "space_group": "Imm2", "property": "band gap", "method": {"name": "HSE06, without phonons or spin–orbit coupling, but for the values that name the coupling", "program": "dft", "known_error": "In our tests on 25 oxides of early transition metals to which it gave 2 to 4 eV, HSE06 missed the measured gap, mostly an edge of absorption, by 0.4 eV on average, and was usually too wide."}, "notes": ["HSE06's band edges were sought on its k-mesh, at points where the ground state's bands lie at or near their edges, and where its own levels pointed to a narrower gap. So a place that symmetry doesn't fix is usually taken from those bands, and is only rough.", "Coordinates of k are in the reciprocal axes of the conventional cell."], "values": {"band_gap_eV": 3.74, "gap_type": "indirect", "valence_top_at": "zone-boundary point k = (0.5, 0, 0.5)", "conduction_bottom_at": "zone-boundary point k = (0, 1, 0)", "least_direct_gap_eV": 4.22, "least_direct_gap_at": "near k = (0, 0.25, 0)", "band_gap_with_spin_orbit_eV": 3.73}, "measured": ["Measured on Ca3Ti2O7 (Cmc21): band gap 3.94 eV (single crystal, 300 K, optical absorption)."], "structure": {"cell": {"a": 3.84, "b": 19.425, "c": 3.882}, "sites": [["Ca", "2a", 0, 0, 0], ["Ca", "4d", 0, 0.1851, 0.0416], ["Ti", "4d", 0, 0.3991, 0.0499], ["O", "2b", 0, 0.5, 0.0966], ["O", "4d", 0, 0.0986, 0.5791], ["O", "4d", 0, 0.3004, 0.0902], ["O", "4d", 0, 0.4007, 0.5739]], "relaxed_in": "r²SCAN", "starting_structure": "a calculated one from the Alexandria database"}, "ground_state": {"method": "r²SCAN", "program": "dft", "energy_above_hull_meV_per_atom": 45, "band_gap_eV": 2.64, "magnetic_order": "none"}, "notes_on_the_results": {"notes": ["The gap with spin–orbit coupling is HSE06's, less the 0.01 eV that the coupling takes from the gap in r²SCAN on this structure.", "The remaining notes are on the crystal's structure and ground state.", "Another structure of this formula, one from the Materials Project in space group Cmc2_1, lies 35 meV per atom below the crystal."]}, "run_times": {"this_property": ["HSE06 single point with band energies (12 atoms, 72 k-points, bands at 4 k-points): 16 s on 16 vCPUs (AMD EPYC).", "r²SCAN+SOC single point with band energies (12 atoms, 60 k-points, with a search for the band edges over many further k-points): 20 s on 16 vCPUs (AMD EPYC).", "Together these used 9.6 vCPU-minutes.", "Of these, the runs added for a study of the band edges with spin–orbit coupling (methods run: r²SCAN+SOC) used 5.3 vCPU-minutes.", "A calculation may also rest on runs that weren't added for it."]}}